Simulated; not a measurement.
{"formula": "NaNO2", "space_group": "Imm2", "property": "relaxed structure and ground state", "method": {"name": "AM05", "program": "VASP 6.6.1", "in_general": "The crystal is relaxed with density functional theory in VASP, a plane-wave PAW code, using AM05, a GGA functional, with spin. DFT starts from a learned potential's guess (PET-MAD or PET-OMat) where that lies near the starting structure, and from the starting structure too where the guess goes far. A few collinear magnetic orders are tried wherever a moment survives, and the relaxation keeps the starting symmetry unless such an order lowers it. All this is at 0 K, for perfectly ordered crystals, without zero-point energy, spin–orbit coupling, a Hubbard U or long-range dispersion forces. VASP gives the energies, forces and stresses, and our own optimiser moves the atoms and the cell, with the stress corrected for the finite cutoff."}, "values": {"volume_Å3_per_atom": 14.02, "density_g_per_cm3": 2.04, "band_gap_eV": 2.49, "least_direct_gap_eV": 2.66, "magnetic_order": "none"}, "structure": {"cell": {"a": 3.668, "b": 5.459, "c": 5.601}, "sites": [["Na", "2a", 0, 0, 0], ["N", "2a", 0, 0, 0.462], ["O", "4d", 0, 0.1942, 0.5833]], "relaxed_in": "AM05", "starting_structure": "a measured one from the Crystallography Open Database", "before_relaxation": {"space_group": "Imm2", "cell": {"a": 3.502, "b": 5.379, "c": 5.521}, "sites": [["Na", "2a", 0, 0, 0], ["N", "2a", 0, 0, 0.4656], ["O", "4d", 0, 0.1965, 0.5883]]}}, "measured": ["Measured at 30 K: a = 3.502 Å, b = 5.379 Å and c = 5.521 Å (Gohda et al., Acta Crystallographica B, 2000; COD 2101996). The relaxed volume is 7.8% larger. In the measured cell, the relaxed fractional coordinates put every atom within 0.02 Å of its measured place."], "notes_on_the_results": {"notes": ["Relaxed NaNO₂: space group Imm2, 4 atoms in the primitive cell, 14.02 Å³ per atom, 2.04 g/cm³", "Neighbours: Na has 6 O (4 at 2.52 and 2 at 2.56 Å) and 1 N at 2.59 Å [1 more N at 3.01 Å]. N has 2 O at 1.26 Å (115° apart) and 1 Na at 2.59 Å. O has 1 N at 1.26 Å and 3 Na (2 at 2.52 and 1 at 2.56 Å). The shortest Na–Na distance is 3.67 Å.", "Elemental O couldn't be calculated in AM05, so there is no formation energy.", "Magnetism: no moments survive from a start with parallel spins.", "Band gap (AM05): 2.49 eV, indirect, from the zone-boundary point k = (0.5, 0.5, 0.5) to a point near k = (0.43, 0, 0). The least direct gap is 2.66 eV, at the zone-boundary point k = (0.5, 0, 0.5). Here k is in the reciprocal axes of the conventional cell."]}, "run_times": {"this_calculation": ["The learned potential PET-MAD, first guess at the structure, which DFT may not use (4 atoms): 13 s on 4 vCPUs (Intel Xeon).", "VASP, AM05 single point, 2 runs (4 atoms): 14 s (384 k-points) and 27 s (96 k-points, spin-polarised, light settings) on 16 vCPUs (AMD EPYC).", "The learned potential PET-OMat, finite-difference Hessian to precondition DFT's relaxation (4 atoms): 9 s on 4 vCPUs (AMD EPYC).", "VASP, AM05 relaxation (4 atoms, 96 k-points, 4 steps): 37 s on 16 vCPUs (AMD EPYC).", "VASP, AM05 single point with band energies (4 atoms, 144 k-points, bands at 236 k-points): 38 s on 16 vCPUs (AMD EPYC).", "Together these used 32 vCPU-minutes."]}}